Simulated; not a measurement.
{"formula": "KBi2CuS4", "space_group": "Cmc2_1", "property": "point defect", "of": {"defect": "Mg on Cu's site"}, "method": {"name": "r²SCAN supercell at one k-point, searched from several starting structures in PBEsol, corrected for its size, and set against HSE06's band edges", "program": "VASP 6.6.1, with our DFT code for the band edges and the permittivity, and pydefect 0.10.1 for the correction"}, "notes": ["Charges from +1 to −1 were calculated, in a supercell of 80 atoms whose images lie 12.2 Å apart. There, at one mean-value k-point, away from Γ, VASP relaxed eleven defect structures with PBEsol, and then, with r²SCAN, the best at each charge that the defect held. A relaxation stops, often at its first step in the second functional, once it is predicted to gain under 4 meV more in the first or 8 meV in the second, and that gain is counted. One that runs out of steps may have up to 50 meV left. The size correction (after Kumagai and Oba) uses a static permittivity of 30 to over 200 by axis.", "Only the nearest neighbours are listed, so longer bonds may be left out.", "The remaining notes are on the crystal's structure and ground state.", "The ground state's two gaps alone don't show whether spin–orbit coupling has inverted the bands.", "r²SCAN puts Cu's and Ag's filled d levels too high, so such a compound's gap is typically 0.6 to 1.1 eV too narrow, and can close.", "With spin–orbit coupling a gap in r²SCAN is usually too narrow, unless the bands are inverted, so it needn't be nearer the real one than the gap without."], "values": {"host_band_gap_eV": 1.5, "stable_charges": [1, 0], "transition_levels": [{"charges": "+1/0", "above_valence_band_eV": 1.5, "below_conduction_band_eV": 0.0, "kind": "shallow donor"}], "formation_energy_with_fermi_level_at_valence_band_top_eV": {"+1": -0.33, "0": 1.17, "-1": 3.23}, "formation_energy_with_fermi_level_in_mid_gap_eV": 0.42, "growth_for_these_energies": {"favours_the_defect": "most", "chemical_potentials_from_elements_at_0_K_eV": {"Mg": -2.67, "Cu": 0.0}, "in_equilibrium_with": ["elemental Cu", "solid BiCuS₂ from the Materials Project", "solid KBiS₂ from the Materials Project", "solid MgS from the Materials Project", "solid K₂Bi₈S₁₃ (structure by analogy)"]}}, "structure": {"cell": {"a": 4.022, "b": 13.821, "c": 14.33}, "sites": [["K", "4a", 0, 0.1112, 0], ["Bi", "4a", 0, 0.3493, 0.2098], ["Bi", "4a", 0, 0.3817, 0.827], ["Cu", "4a", 0, 0.1486, 0.5262], ["S", "4a", 0, 0.0158, 0.78], ["S", "4a", 0, 0.2546, 0.373], ["S", "4a", 0, 0.2671, 0.6431], ["S", "4a", 0, 0.4289, 0.0065]], "relaxed_in": "r²SCAN", "starting_structure": "a measured one from the Crystallography Open Database"}, "ground_state": {"method": "r²SCAN", "program": "our DFT code", "energy_above_hull_meV_per_atom": 1, "magnetic_order": "none"}, "notes_on_the_results": {"notes": ["Aligned by the mean electrostatic potential, HSE06's valence-band top lies 0.61 eV below r²SCAN's, and its conduction-band bottom 0.01 eV above r²SCAN's, whose gap is 0.87 eV with the supercell's settings. These values leave out spin–orbit coupling, which narrows the ground state's gap by 0.58 eV. Unless it is said below, a deep level stays put while those edges move, so its depth changes by that edge's shift.", "The level (+1/0) is shallow: no deeper state of its electron was found by a search that began in PBEsol, and a hydrogen-like model with a calculated band mass of 0.33 free-electron masses binds it by under 0.01 eV. No negative state was found to be stable in the gap (though the crossing (+1/−1) lies only 0.28 eV inside the conduction band).", "At a charge of +1, it has 4 S at 2.40 to 2.44 Å, where Cu had 4 S at 2.30 to 2.64 Å.", "At a charge of −1 it or the atoms near it can rearrange, but the best such structure that was found misses being stable by 0.56 eV where it comes nearest: it has 4 S at 2.42 to 2.49 Å, where Cu had 4 S at 2.30 to 2.64 Å, and lies 0.6 Å off the site, and one S atom has moved 1.0 Å off its site.", "At a charge of −1 the extra electrons spread widely from each of the search's usual starting structures that settled in PBEsol, whose conduction band lies too low. So four distorted starting structures were relaxed again at a k-point where that band lies 0.12 eV higher. The lowest structure that kept those electrons localised was relaxed in r²SCAN at the usual k-point, and kept them there too.", "With the Fermi level less than 0.33 eV above the valence-band top its energy is below zero, so it would form until it had pushed the Fermi level back."], "on_the_method": {"known_error": "Twenty donors' levels were 0.15 eV from measured ones on average, but the seven deeper than 0.1 eV were 0.4 off and the worst 1.4; formation energies were 0.5 eV off for Schottky and Frenkel pairs, nearly all in halides, and a like calculation of neutral oxygen vacancies was 0.8 eV off."}}, "run_times": {"this_property": ["Our DFT code, r²SCAN single point (16 atoms, 24 k-points): 19 s on 4 vCPUs (AMD EPYC).", "Our DFT code, HSE06 single point (16 atoms, 40 k-points): 87 s on 32 vCPUs (AMD EPYC).", "Our DFT code, r²SCAN single point with band energies (16 atoms, 54 k-points, bands at 4 k-points): 24 s on 4 vCPUs (AMD EPYC).", "Our DFT code, r²SCAN DFPT Γ-point phonons, permittivity and Born charges with their ground state (16 atoms, 80 k-points, 363-point k-mesh for the density and further k-points of its own for the field's response): 12 s on one H100 GPU.", "Our DFT code, r²SCAN DFPT Γ-point phonons with their ground state (16 atoms, 240 k-points): 2.5 min on 16 vCPUs (AMD EPYC).", "pydefect, finite-size charge corrections, 18 runs: 2 to 4 s each on 4 vCPUs (Intel Xeon), summing to 44 s.", "Its runs, timed or not, include those on the perfect crystal, and any on an element, but not those behind its hull of competing phases."]}}